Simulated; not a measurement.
{"formula": "CsCdAsSe3", "space_group": "P2_1/c", "property": "point defect", "of": {"defect": "N on Se's site", "site": ["Se", "4e", 0.3387, 0.6533, 0.6341]}, "method": {"name": "HSE06 supercell at one k-point, with the atoms held where r²SCAN+rVV10 left them after a search in PBEsol, and corrected for its size", "program": "VASP 6.6.1, with our DFT code for the band gap and the permittivities, and pydefect 0.10.1 for the correction", "known_error": "Only two deep acceptors' levels were checked, which were 0.06 and 0.13 eV deeper than measured; it binds localised holes less deeply than our study in r²SCAN, by up to 2 eV in the widest gaps."}, "notes": ["Only the nearest neighbours are listed, so longer bonds may be left out.", "The remaining notes are on the crystal's structure and ground state.", "The gap in r²SCAN+rVV10 is typically 20 to 30% too narrow, by our tests."], "caution": "Some of these results are doubtful; see the notes after them.", "values": {"host_band_gap_eV": 2.83, "stable_charges": [1, 0, -1], "transition_levels": [{"charges": "+1/0", "above_valence_band_eV": 0.5, "below_conduction_band_eV": 2.33}, {"charges": "0/-1", "above_valence_band_eV": 1.33, "below_conduction_band_eV": 1.5}]}, "structure": {"cell": {"a": 10.377, "b": 6.886, "c": 14.674, "beta": 132.18}, "sites": [["Cs", "4e", 0.1169, 0.207, 0.1818], ["Cd", "4e", 0.4818, 0.1714, 0.1425], ["As", "4e", 0.4027, 0.6441, 0.0321], ["Se", "4e", 0.2085, 0.1148, 0.4719], ["Se", "4e", 0.2535, 0.6848, 0.3446], ["Se", "4e", 0.3387, 0.6533, 0.6341]], "relaxed_in": "r²SCAN+rVV10", "starting_structure": "a measured one from the Crystallography Open Database"}, "ground_state": {"method": "r²SCAN+rVV10", "program": "our DFT code", "energy_above_hull_meV_per_atom": 0, "magnetic_order": "none"}, "notes_on_the_results": {"notes": ["Charges from +1 to −1 were calculated, in a supercell of 48 atoms whose images lie 12.5 Å apart. There, at one mean-value k-point, away from Γ, VASP relaxed twelve defect structures with PBEsol, and then, with r²SCAN+rVV10, the best at each charge that the defect held. A relaxation stops, often at its first step in the second functional, once it is predicted to gain under 4 meV more in the first or 8 meV in the second, and that gain is counted. One that runs out of steps may have up to 50 meV left. The size correction (after Kumagai and Oba) uses a static permittivity of 6.5 to 10.5 by axis. Of three sites it is on the one that is lowest at a charge of −1, by 0.29 and 0.39 eV in PBEsol. Its other charges were started only there, and on another site its levels may differ.", "VASP then ran HSE06 on four of the defect's structures and on the perfect cell, with the atoms held. Those are the states that were stable in r²SCAN or might become so, and the hybrid hasn't tested any other charge. The valence-band top is the perfect cell's highest level, moved by r²SCAN's step from its k-point to the true top, and the gap of 2.8 eV is HSE06's by our DFT code.", "As the Fermi level rises through the gap, the defect's charge goes from +1 to 0, then −1. (+1/0) lies 0.50 eV above the valence-band top and 2.33 eV below the conduction-band bottom. (0/−1) lies 1.33 eV above the valence-band top and 1.50 eV below the conduction-band bottom.", "Counting from the valence-band top, the study from r²SCAN+rVV10's energies, in the same gap, has (+1/0) unsettled at 0.18 eV; (0/−1) at 1.44 eV. That study's energy at a charge of 0 isn't plain r²SCAN's, whose self-interaction tends to spread a carrier. The trapped hole's energy is taken from its orbital, as calculated in the same structure without that carrier.", "At a charge of −1, it has 1 As at 1.77 Å and 2 Cd at 2.18 Å, where Se had 1 As at 2.44 Å and 2 Cd at 2.64 to 2.73 Å, and lies 1.0 Å off the site. At a charge of 0, with one unpaired electron and 52% of the atoms' spin on one N, it has 1 As at 1.76 Å and 2 Cd at 2.22 to 2.27 Å, where Se had 1 As at 2.44 Å and 2 Cd at 2.64 to 2.73 Å, and lies 0.7 Å off the site. At a charge of +1, it has 1 As at 1.72 Å and 2 Cd at 2.29 to 2.36 Å, where Se had 1 As at 2.44 Å and 2 Cd at 2.64 to 2.73 Å, and lies 0.8 Å off the site.", "At a charge of +1, HSE06 leaves a force of 0.8 eV/Å, net of any in the perfect cell, on an atom, so that state might gain up to some tenths of an eV by relaxing. With self-interaction taken out, the study in r²SCAN traps a hole 1.44 eV from the valence-band top, at a charge of 0. Methods can differ by half an eV or more on such a carrier, even on one structure.", "HSE06 often makes so wide a gap too narrow, by a few tenths of an eV or, in the widest, by over 2 eV, so levels may lie further from one edge or both than is given, and one just inside the true gap may be missed."]}, "run_times": {"this_property": ["Our DFT code, r²SCAN single point (24 atoms, 18 k-points): 27 s on 4 vCPUs (AMD EPYC).", "Our DFT code, r²SCAN single point (24 atoms, 54 k-points): 19 s on 16 vCPUs (AMD EPYC).", "Our DFT code, r²SCAN single point with band energies, 4 runs (24 atoms): from 15 s (45 k-points, bands at 4 k-points) to 35 s (18 k-points, bands at 58 k-points) on 16 vCPUs, summing to 1.7 min.", "Our DFT code, HSE06 single point with band energies (24 atoms, 18 k-points, bands at 3 k-points): 6.3 min on 32 vCPUs (Intel Xeon).", "Our DFT code, r²SCAN DFPT Γ-point phonons, permittivity and Born charges with their ground state (24 atoms, 24 k-points, further k-points of its own for the field's response): 8.0 min on 16 vCPUs (Intel Xeon).", "pydefect, finite-size charge corrections, 17 runs: 2 to 3 s each on 4 vCPUs (AMD EPYC), summing to 38 s.", "Its runs, timed or not, include those on the perfect crystal, and the semilocal search for the defect's structures."]}}